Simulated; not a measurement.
{"formula": "Ge(SO3)2", "space_group": "P2_1/c", "property": "Seebeck coefficient against doping and temperature", "of": {"carriers": "electrons"}, "method": {"name": "Boltzmann equation at a constant relaxation time, on HSE06's bands with spin–orbit coupling, as our own script fitted them to its levels and r²SCAN's", "program": "The DFT code and BoltzTraP2 26.3.1", "known_error": "In our only tests with gaps over 1 eV in r²SCAN, on three oxides and TiCoSb, whose gaps reach 2.2 eV, it fell short of all 14 measured coefficients, typically by a third."}, "notes": ["BoltzTraP2 interpolated the bands from 226 k-points that symmetry leaves distinct, and misses further points near the edges by about 1 meV.", "Each mass is that of one parabolic band with as many electrons and the same conductivity or Seebeck coefficient.", "The values without an axis are for grains of all orientations side by side. In so low a symmetry the axes are the conductivity's principal ones, which are found anew at each doping and temperature.", "While one sign of carrier conducts, the coefficient depends on how the relaxation time changes with energy, and not on its length. The second set of values has scattering in proportion to the density of states, which in doped crystals missed measurements by more, nearly always falling short, and sometimes had the wrong sign.", "The highest power factor is sought among the dopings of 10¹⁷ to 10²¹ per cm³ that give the coefficient the carriers' own sign, and leave the Fermi level within 0.5 eV of the gap.", "Doping only moves the Fermi level in the static crystal's bands, which is crude at 10²¹ per cm³. Phonon drag and polarons are left out, and whether the crystal can be so doped or so heated isn't calculated.", "The remaining notes are on the crystal's structure and ground state.", "The gap in r²SCAN is typically 20 to 30% too narrow, by our tests."], "caution": "Some of these results are doubtful; see the notes after them.", "values": {"net_doping_per_cm3": [1e+18, 1e+19, 1e+20, 1e+21], "seebeck_coefficient_microvolt_per_K": {"300 K": [-432, -239, -83, null], "600 K": [-522, -325, -145, null], "900 K": [-575, -378, -190, null]}, "seebeck_coefficient_with_scattering_by_density_of_states_microvolt_per_K": {"300 K": [-383, -195, -56, null], "600 K": [-474, -279, -107, null], "900 K": [-526, -329, -146, null]}, "seebeck_coefficient_by_axis_microvolt_per_K": {"best conducting": {"300 K": [-432, -239, -83, null], "600 K": [-522, -325, -145, null], "900 K": [-575, -378, -190, null]}, "second": {"300 K": [-432, -239, -83, null], "600 K": [-522, -325, -145, null], "900 K": [-574, -377, -189, null]}, "third": {"300 K": [-432, -239, -83, null], "600 K": [-522, -326, -145, null], "900 K": [-575, -378, -190, null]}}, "conductivity_over_relaxation_time_1e18_per_ohm_m_s": {"300 K": [0.045, 0.45, 4.4, null], "600 K": [0.044, 0.44, 4.4, null], "900 K": [0.043, 0.43, 4.3, null]}, "conductivity_over_relaxation_time_by_axis_1e18_per_ohm_m_s": {"best conducting": {"300 K": [0.055, 0.55, 5.3, null], "600 K": [0.054, 0.54, 5.3, null], "900 K": [0.052, 0.52, 5.2, null]}, "second": {"300 K": [0.042, 0.42, 4.1, null], "600 K": [0.041, 0.41, 4.0, null], "900 K": [0.04, 0.4, 3.9, null]}, "third": {"300 K": [0.039, 0.39, 3.8, null], "600 K": [0.038, 0.38, 3.8, null], "900 K": [0.038, 0.38, 3.7, null]}}, "fermi_level_above_the_conduction_band_bottom_eV": {"300 K": [-0.06, 0.0, 0.12, null], "600 K": [-0.18, -0.06, 0.1, null], "900 K": [-0.33, -0.14, 0.07, null]}, "conductivity_mass_in_electron_masses": {"300 K": [0.62, 0.62, 0.64, null], "600 K": [0.63, 0.64, 0.65, null], "900 K": [0.65, 0.65, 0.66, null]}, "seebeck_mass_in_electron_masses": {"300 K": [0.62, 0.62, 0.62, null], "600 K": [0.62, 0.62, 0.63, null], "900 K": [0.63, 0.63, 0.63, null]}, "highest_power_factor_over_relaxation_time_1e10_W_per_m_K2_s": {"300 K": 3.3, "600 K": 9.2, "900 K": 16}, "doping_at_that_power_factor_per_cm3": {"300 K": 4e+19, "600 K": 1e+20, "900 K": 2e+20}, "seebeck_coefficient_at_that_power_factor_microvolt_per_K": {"300 K": -131, "600 K": -135, "900 K": -135}, "gap_of_these_bands_eV": 5.07}, "structure": {"cell": {"a": 4.907, "b": 6.643, "c": 8.67, "beta": 123.88}, "sites": [["Ge", "2a", 0, 0, 0], ["S", "4e", 0.32, 0.1866, 0.8086], ["O", "4e", 0.206, 0.0934, 0.2457], ["O", "4e", 0.2771, 0.1717, 0.9733], ["O", "4e", 0.3035, 0.7152, 0.5857]], "relaxed_in": "r²SCAN", "starting_structure": "a guess, made by putting other elements into another crystal's structure, and relaxing or resizing it with learned potentials"}, "ground_state": {"method": "r²SCAN", "program": "dft", "energy_above_hull_meV_per_atom": 32, "magnetic_order": "none"}, "notes_on_the_results": {"notes": ["The bands are r²SCAN's, corrected by a fit to HSE06's own levels at 40 k-points. Near the edges the fit misses a point that is left out of it by about 2 meV, on average.", "The bands have a gap of 5.07 eV, against a gap of 3.97 eV in r²SCAN with spin–orbit coupling.", "Within 0.3 eV of their bottom, the conduction bands have minima at Γ (one valley).", "A null Seebeck coefficient at one doping is where the Fermi level would lie over 0.5 eV beyond the gap, which wasn't calculated."]}, "run_times": {"this_property": ["r²SCAN+SOC single point with band energies, 6 runs (18 atoms, 48 k-points): from 9 s (bands at 10 k-points) to 25 s (bands at 53 k-points) on 16 vCPUs, summing to 1.8 min.", "Gaussian-process model of a hybrid's correction to the bands, 3 runs: 1 to 2 s each on 4 vCPUs (Intel Xeon), summing to 4 s.", "HSE06+SOC single point with band energies, 2 runs (18 atoms, 16 k-points, light settings): 77 s (bands at 18 k-points) and 2.2 min (bands at 12 k-points) on 16 vCPUs.", "BoltzTraP2, band interpolation and Boltzmann transport (18 atoms, 10 bands, 226 irreducible k-points): 4 s on 4 vCPUs (Intel Xeon).", "BoltzTraP2, band interpolation and search for valleys (18 atoms, 10 bands, 226 irreducible k-points): 3 s on 4 vCPUs (Intel Xeon).", "Together these used 86 vCPU-minutes."]}}